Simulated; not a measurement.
{"formula": "Fe3BO6", "space_group": "Pnma", "property": "lattice thermal conductivity", "of": {"temperature_K": 300}, "method": {"name": "the phonons' Boltzmann equation with three-phonon, four-phonon and isotope scattering but none by spins, and wave-like tunnelling between branches, on forces from r²SCAN+U", "program": "The DFT code, phono3py 4.13 and FourPhonon 1.3, with our own scripts for the force constants", "known_error": "In our test of r²SCAN near 300 K on 44 crystals that are bonded in three dimensions, it lay typically 13% above single crystals' measured values and 50% above polycrystals', and one in ten was off by a factor of 2. None of those was a metal or a magnet, or held hydrogen."}, "notes": ["The conductivity is a mean over directions, for the perfect lattice as it is at 0 K, whether or not that survives to this temperature.", "The force constants were fitted to the forces in 36 randomly displaced supercells, with Born charges found by perturbation theory with PBEsol+U, on the crystal as relaxed in that, with a U of 3.5 eV on Fe.", "The forces are those of the antiferromagnetic state that was calculated, at 0 K. Heat that the spins carry is left out, and so is their scattering of phonons. That scattering would lower the lattice's part, above all where the spins are disordered. In our test at 300 K, MnF₂, MnO and MnTe, and NiO and Fe₂O₃ with a U, came out at 0.7 to 1.4 times their measured conductivities, but Cr₂O₃ at 3.4 times.", "The strongest bonds set the cubic forces' share, which says little of a loosely held atom.", "The carriers' medians are weighted by the heat that each mode carries, and that of the free path needn't be the product of the other two. These medians follow whichever modes still carry the heat, so more scattering can raise them.", "Branches are counted from the lowest at each wavevector.", "The phonons' mesh has 105 wavevectors, and a listed mode's share of the heat is that of all its equivalent wavevectors together. The modes nearest Γ also stand for the longer waves that the mesh misses, so their shares, and those of the lowest frequencies, depend on the mesh.", "Tunnelling between branches is in the conductivity, and is left out of the shares of the heat and of the medians.", "An element's sites are numbered in the order in which the structure lists them.", "The heat capacity and the diffusivity too are the vibrations' alone.", "Wavevectors q are in the reciprocal axes of the conventional cell.", "The remaining notes are on the crystal's structure and ground state.", "In our tests on oxides, the gap in r²SCAN with a U missed measured ones by 0.5 eV on average, and was about as often too wide as too narrow.", "r²SCAN+U can choose the wrong magnetic order, or give one to a crystal that really has none."], "structure": {"cell": {"a": 10.06, "b": 8.549, "c": 4.474}, "sites": [["Fe", "4c", 0.0874, 0.25, 0.0256], ["Fe", "8d", 0.1288, 0.5646, 0.5195], ["B", "4c", 0.2827, 0.25, 0.5894], ["O", "4c", 0.2814, 0.25, 0.2684], ["O", "4c", 0.4189, 0.25, 0.7249], ["O", "8d", 0.0348, 0.0824, 0.2656], ["O", "8d", 0.2148, 0.1119, 0.7342]], "relaxed_in": "r²SCAN+U (U = 2.5 eV on Fe)", "starting_structure": "a measured one from the Crystallography Open Database"}, "values": {"conductivity_W_per_m_K": 6.9, "conductivity_by_axis_W_per_m_K": {"a": 6.1, "b": 7.4, "c": 7.3}, "isotopically_pure_conductivity_W_per_m_K": 7.0, "conductivity_in_100_nm_grains_W_per_m_K": 4.7, "conductivity_by_axis_within_one_100_nm_grain_W_per_m_K": {"a": 4.2, "b": 5.0, "c": 4.8}, "frequency_below_which_heat_is_carried_in_100_nm_grains_cm-1": {"50%": 97, "90%": 236}, "percent_of_heat_by_the_lowest_three_branches_in_100_nm_grains": 58, "lattice_thermal_diffusivity_mm2_per_s": 2.3, "isochoric_heat_capacity_MJ_per_m3_K": 2.96, "heat_carriers": {"median_free_path_nm": 43, "median_speed_km_per_s": 4.0, "median_lifetime_ps": 9.4, "percent_of_heat_capacity_that_carries_half_the_heat": 0.57}, "frequency_below_which_heat_is_carried_cm-1": {"50%": 87, "90%": 190}, "percent_of_heat_by_frequency_cm-1": {"0 to 50": 13, "50 to 100": 51, "100 to 150": 21, "150 to 200": 6, "200 to 250": 3, "250 to 300": 2, "over 300": 4}, "percent_of_heat_by_branch": {"1": 23, "2": 27, "3": 18, "4": 7, "5": 7, "6": 1, "7 to 120": 17}, "modes_that_carry_the_most_heat": [{"branch": 3, "at": "q = (0, 0, 1/7)", "equivalent_wavevectors": 2, "frequency_cm-1": 87, "speed_km_per_s": 7.7, "lifetime_ps": 16, "percent_of_heat": 6.1}, {"branch": 3, "at": "q = (0, 1/5, 0)", "equivalent_wavevectors": 2, "frequency_cm-1": 63, "speed_km_per_s": 7.8, "lifetime_ps": 22, "percent_of_heat": 5.5}, {"branch": 2, "at": "q = (0, 1/5, 1/7)", "equivalent_wavevectors": 4, "frequency_cm-1": 58, "speed_km_per_s": 4.2, "lifetime_ps": 31, "percent_of_heat": 5.4}, {"branch": 2, "at": "q = (1/3, 0, 1/7)", "equivalent_wavevectors": 4, "frequency_cm-1": 67, "speed_km_per_s": 4.1, "lifetime_ps": 23, "percent_of_heat": 4.2}, {"branch": 4, "at": "q = (1/3, 0, 0)", "equivalent_wavevectors": 2, "frequency_cm-1": 88, "speed_km_per_s": 7.4, "lifetime_ps": 9.4, "percent_of_heat": 3.7}, {"branch": 2, "at": "q = (1/3, 1/5, 1/7)", "equivalent_wavevectors": 8, "frequency_cm-1": 74, "speed_km_per_s": 4.0, "lifetime_ps": 12, "percent_of_heat": 3.5}, {"branch": 5, "at": "q = (1/3, 1/5, 0)", "equivalent_wavevectors": 4, "frequency_cm-1": 105, "speed_km_per_s": 6.7, "lifetime_ps": 6.6, "percent_of_heat": 3.2}, {"branch": 1, "at": "q = (0, 1/5, 0)", "equivalent_wavevectors": 2, "frequency_cm-1": 33, "speed_km_per_s": 4.2, "lifetime_ps": 43, "percent_of_heat": 3.1}], "heat_capacity_weighted_anharmonic_linewidth_percent_of_frequency": 1.7, "cubic_forces_at_classical_thermal_displacements_percent_of_harmonic": 13, "four_phonon_percent_of_heat_carrying_phonons_scattering": 5, "tunnelling_percent_of_conductivity": 8}, "ground_state": {"method": "r²SCAN+U", "program": "dft", "energy_above_hull_meV_per_atom": 3, "magnetic_order": "antiferromagnetic"}, "notes_on_the_results": {"notes": ["The conductivity would be 5% higher without four-phonon scattering, and unchanged in the relaxation-time approximation.", "Our own correction for the longest sound waves, which phono3py's mesh samples poorly, gives 20% of the conductivity.", "The grains' walls are taken to scatter every phonon. The conductivity in grains includes 0.54 W/(m K) of tunnelling, which was calculated again with the walls' scattering added to the modes' widths. The values by axis within one grain include tunnelling.", "Tunnelling isn't calculated again for the mean values without four-phonon scattering and with one isotope of each element, but is held at 0.54 W/(m K).", "By the fitted force constants, the lowest optical mode at Γ is 111 cm⁻¹, moving the atoms mostly along b, with 65% of its kinetic energy on Fe (63% on Fe2) and 29% on O (20% on O4); and the lowest mode of the waves that double the cell, at q = (1/2, 0, 0), is 67 cm⁻¹, moving the atoms mostly along b, with 65% of its kinetic energy on Fe (45% on Fe2 and 20% on Fe1) and 31% on O (12% on O4). A mode can be low because its atoms are heavy, so these shares needn't show which atom is held most loosely.", "A separate calculation of its harmonic spectrum, by frozen waves, found no imaginary mode at its own wavevectors."]}, "run_times": {"this_property": ["Drawing of randomly displaced supercells: 3 s on 4 vCPUs (AMD EPYC).", "r²SCAN+U single point, 40 runs (spin-polarised): from 24 s (120 atoms, 3 k-points) to 82 s (200 atoms, 4 k-points) on 16 vCPUs (AMD EPYC), summing to 31 min.", "PBEsol+U single point, 2 runs (40 atoms, spin-polarised): 18 s (45 k-points) and 26 s (108 k-points) on 16 vCPUs (AMD EPYC).", "PBEsol+U relaxation (40 atoms, 45 k-points, spin-polarised, 5 steps): 25 s on 16 vCPUs (AMD EPYC).", "PBEsol+U single point with band energies, 3 runs (40 atoms, 108 k-points, spin-polarised): from 36 s (bands at 17 k-points) to 51 s (bands at 71 k-points) on 16 vCPUs (AMD EPYC), summing to 2.1 min.", "PBEsol+U DFPT permittivity and Born charges with their ground state (40 atoms, 40 k-points, further k-points of its own for the field's response, spin-polarised): 2.5 min on 16 vCPUs (AMD EPYC).", "phono3py and FourPhonon, phonon Boltzmann transport with three-phonon scattering and randomly sampled four-phonon processes, after a fit of force constants to given forces (40 atoms, 105 three-phonon q-points): 7.7 min on 16 vCPUs (AMD EPYC).", "Together these used 12 vCPU-hours."]}}